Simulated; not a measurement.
{"formula": "Lu5In3", "space_group": "P6_3/mcm", "property": "electric field gradients and quadrupole couplings", "method": {"name": "r²SCAN", "program": "dft", "known_error": "In our tests on 74 crystals, 83 quadrupole couplings of various elements lay typically 10% from the measured ones, and within 25% four times in five, though small ones can be far off."}, "notes": ["The gradients are for atoms at rest. Vzz is the tensor's principal value of largest size. A coupling is the size of eQVzz/h, for the isotope's tabulated quadrupole moment Q (Stone, IAEA, INDC(NDS)-0833, 2021). A site's number counts its element's sites in the structure's order.", "Spin–orbit coupling is left out, which can move the gradients at and beside Lu and In. In our tests it moved some heavy elements' by next to nothing, and Bi's in Bi₂Se₃ by over half.", "The remaining notes are on the crystal's structure and ground state.", "A real form can lie above another if it is made at high pressure or temperature. DFT can also misrank two forms, as r²SCAN puts rutile above anatase, and hcp Co above bcc."], "caution": "Some of these results are doubtful; see the notes after them.", "structure": {"cell": {"a": 8.821, "c": 6.372}, "sites": [["Lu", "4d", "1/3", "2/3", 0], ["Lu", "6g", 0.2369, 0, 0.25], ["In", "6g", 0.599, 0, 0.25]], "relaxed_in": "r²SCAN", "starting_structure": "a calculated one from the Materials Project"}, "values": {"sites": {"Lu1": {"Vzz_1e21_V_per_m2": -5.49, "asymmetry": 0.0, "isotope": "175Lu", "quadrupole_coupling_size_MHz": 463, "highest_NQR_line_MHz": 99.2}, "Lu2": {"Vzz_1e21_V_per_m2": -10.5, "asymmetry": 0.1, "isotope": "175Lu", "quadrupole_coupling_size_MHz": 890, "highest_NQR_line_MHz": 191}, "In": {"Vzz_1e21_V_per_m2": 15.3, "asymmetry": 0.35, "Vzz_axis": "along c", "isotope": "115In", "quadrupole_coupling_size_MHz": 285, "highest_NQR_line_MHz": 47.0}}}, "ground_state": {"method": "r²SCAN", "program": "dft", "energy_above_hull_meV_per_atom": 7, "magnetic_order": "none"}, "notes_on_the_results": {"notes": ["By Löwdin's projections, In's p orbital along the axis of Vzz holds 0.76 electrons, and the two across it 0.97 each on average. These counts move charge from anions to cations, so they compare only between sites with like neighbours, and to about 0.03 electron. In our tests such counts followed large changes of a gradient, but not always those of about 10%.", "At Lu1 and Lu2, a coarser mesh of k-points may change the gradient by up to a quarter, or by 0.04 × 10²¹ V/m² where it is small.", "The remaining notes are on the crystal's structure and ground state.", "Another structure of this formula, one built by analogy with a form of Ho₅In₃, in space group I4/mcm, lies 6 meV per atom below the crystal."]}, "run_times": {"this_property": ["r²SCAN single point with electric field gradients (16 atoms, 640 k-points): 38 s on 16 vCPUs (AMD EPYC).", "r²SCAN single point with electric field gradients (16 atoms, 288 k-points): 69 s on 4 vCPUs (AMD EPYC).", "r²SCAN single point (16 atoms, 288 k-points): 1.7 min on 4 vCPUs (AMD EPYC).", "Together these used 22 vCPU-minutes."]}}